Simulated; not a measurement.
{"formula": "MgNi4Sn", "space_group": "F-43m", "property": "relaxed structure and formation energy", "method": {"name": "r²SCAN", "program": "dft", "known_error": "On alloys and other crystals with few anions or none in our tests, it missed measured formation enthalpies by 0.05 eV per atom and volumes by 1.5% on average. Its competing phases and elements may have used any of our builds. Put on one zero, their energies agreed within 0.13 meV per atom in nine of ten, but about one magnetic run in fifty ended in another state."}, "notes": ["A learned potential took the relaxation's first steps, and DFT finished it. No distortion of lower symmetry was looked for, except any that an order of spins or orbitals brings, so the crystal may be unstable against one.", "The values with spin–orbit coupling rest on a further run, with no atom moved. All the others leave it out.", "The hull is built from a list of measured and predicted phases of these elements, in the same method. Most of those were relaxed by a learned potential and then loosely by DFT, which in a few left the potential's cell as it was.", "In our tests the cohesive energies of 22 transition metals missed by 0.4 eV per atom on average, and a compound carries its elements' errors in proportion.", "The states at the Fermi level are averaged over about 0.1 eV.", "The formation energy is relative to hcp Mg, ferromagnetic fcc Ni and grey Sn.", "Our list of phases has no other structure of this formula, so none was compared.", "r²SCAN puts grey tin, the reference for Sn, about 0.1 eV per atom too far below white tin, the metal (against the real difference in Mehl et al., arXiv:2010.07168). So a metal's formation energy can be about 0.1 eV too high for each Sn atom, as our fit to measured intermetallics also finds, with a wide scatter. That changes its energy above the hull only where elemental Sn is a competing phase."], "structure": {"cell": {"a": 6.8}, "sites": [["Mg", "4a", 0, 0, 0], ["Ni", "16e", 0.6249, 0.6249, 0.6249], ["Sn", "4c", 0.25, 0.25, 0.25]], "relaxed_in": "r²SCAN", "before_relaxation": {"source": "a calculated one from the Alexandria database", "space_group": "F-43m", "cell": {"a": 6.876}, "sites": [["Mg", "4a", 0, 0, 0], ["Ni", "16e", 0.625, 0.625, 0.625], ["Sn", "4c", 0.25, 0.25, 0.25]]}}, "values": {"formation_energy_eV_per_atom": -0.112, "energy_above_hull_meV_per_atom": 61, "cohesive_energy_eV_per_atom": 4.04, "band_gap_eV": 0.0, "states_at_fermi_level_per_eV_per_atom": 1.0, "unenhanced_sommerfeld_coefficient_mJ_per_K2_per_mol_of_atoms": 2.36, "density_g_per_cm3": 7.98, "volume_Å3_per_atom": 13.1, "magnetic_order": "none", "formation_energy_with_spin_orbit_eV_per_atom": -0.111, "band_gap_with_spin_orbit_eV": 0.0, "states_at_fermi_level_with_spin_orbit_per_eV_per_atom": 1.0, "dimensions_of_bonding": 3, "is_polar": false, "nearest_neighbours_Å": {"Ni–Ni": 2.4, "Mg–Ni": 2.82, "Ni–Sn": 2.82}, "neighbours": {"Mg": "12 Ni at 2.82 Å and 4 Sn at 2.94 Å", "Ni": "6 Ni (3 at 2.40 and 3 at 2.41 Å), 3 Sn at 2.82 Å and 3 Mg at 2.82 Å [icosahedron]", "Sn": "12 Ni at 2.82 Å and 4 Mg at 2.94 Å"}, "lowest_mixture_of_other_formulas": [{"formula": "MgNi2", "space_group": "P6_3/mmc", "share_of_atoms": 0.5, "formation_energy_eV_per_atom": -0.167, "structure_is_from": "the Materials Project"}, {"formula": "Ni3Sn2", "space_group": "Pnma", "share_of_atoms": 0.417, "formation_energy_eV_per_atom": -0.215, "structure_is_from": "the Materials Project"}, {"formula": "Ni", "share_of_atoms": 0.083}], "energy_above_that_mixture_meV_per_atom": 61}, "notes_on_the_results": {"notes": ["No lower state came from starting with parallel or opposed spins."]}, "run_times": {"relaxation_and_ground_state": ["The learned potential PET-OMat, first guess at the structure, which DFT may not use (6 atoms): 9 s on 4 vCPUs (Intel Xeon).", "r²SCAN single point, 12 runs: from 3 s (6 atoms, 8×8×8 k-mesh, light settings) to 28 s (12 atoms, 256 k-points, spin-polarised, light settings) on 4 vCPUs (AMD EPYC), summing to 2.5 min.", "r²SCAN relaxation (6 atoms, 8×8×8 k-mesh, 5 steps): 5 s on 4 vCPUs (AMD EPYC).", "r²SCAN single point with band energies (6 atoms, 8×8×8 k-mesh, bands at 108 k-points): 12 s on 4 vCPUs (AMD EPYC).", "r²SCAN single point with density of states (6 atoms, 6×6×6 k-mesh, 12×12×12 k-mesh for the density of states): 9 s on 4 vCPUs (AMD EPYC).", "r²SCAN+SOC single point with density of states (6 atoms, 6×6×6 k-mesh, 12×12×12 k-mesh for the density of states): 10 s on 16 vCPUs (AMD EPYC).", "Together these used 15 vCPU-minutes."]}}